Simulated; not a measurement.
{"material": "amorphous SiO₂/largely crystalline HfO₂ with an oxide layer of 50% Ho and 50% Tl", "family": "dipole layers between amorphous silica and largely crystalline hafnia", "design": {"dopant": "Ho", "codopant": "Tl", "share": 50}, "added_cations_1e14_per_cm2": {"Ho": 3.63, "Tl": 3.63}, "method": "Learned potentials made this structure. NEP89 quenched the two films, and PET-MAD relaxed them, and then, with every mass set to 25 u, melted the middle of the stack at 5000 K, held it at 3200 K for 4.5 ps, cooled it to 1400 K in 9 ps and then to 100 K, and relaxed it. r²SCAN in our DFT code at 500 eV (PAW, Γ point, dipole correction) then relaxed it for up to 12 steps, towards 0.12 eV/Å. Atoms tagged 0 stayed where the potentials put them, and those tagged 2 moved as one body. The undoped stacks' and crystalline oxides' values were calculated beforehand in our DFT code, with the same PAW files. A threshold shift is the vacuum step of a blank, which is the same stack with a layer of HfO₂, less this stack's. The learned potential is poor for open 4f shells, so it melted Y in place of Ho, and only the DFT relaxation tells the two apart. There Ho is trivalent, with its 4f electrons held in the core, so their levels are left out of the gap.", "check_against_measurements": "This method missed its check: for six elements, differences between mean shifts were 0.32 V off, where 0.25 was allowed and predicting no change gives 0.44. That supports a large change's direction, and not its size. The other quantities are unchecked. No measured shift was compared for Ho. No measured shift was compared for Tl.", "limits": "There is no silicon channel, gate metal or fixed charge, and the layer was put at the interface by hand. The potentials have no explicit long-range electrostatics. PET-MAD's energies favour large dipoles more than r²SCAN's do, so it probably exaggerates differences between layers. The slab's free faces can set its gap. The melt's height is fixed by an assumed volume for each oxide, which the added thickness mostly repeats.", "note": "This is one small glass. Its step scatters from glass to glass by 0.6 to 1.2 V, depending on the layer, so only the mean of many is a prediction. A state's shares are as our DFT code divides it among the atoms, and another division would give other shares.", "caution": "Some of these results are doubtful; see the notes after them.", "zero_of_the_shifts": "The blank only adds HfO₂ to HfO₂, which should shift nothing, yet its vacuum step lies 0.26 ± 0.05 V from that of the stack with no layer, for an unknown cause. So the zero of these shifts is unsure by about that much, and those from the blank were mostly more negative than the measured ones.", "threshold_shift_of_all_cells_V": {"mean": -0.807, "standard_error": 0.076, "cells": 126, "mean_from_the_stack_with_no_layer": -0.536}, "r2SCAN": {"vacuum_step_hafnia_less_silica_eV": -1.221, "slab_gap_eV": 3.594, "highest_filled_state_shares": {"Si": 0.02, "O": 0.63, "Hf": 0.04, "Tl": 0.31, "Ho": 0.0}, "lowest_empty_state_shares": {"Si": 0.01, "O": 0.33, "Hf": 0.03, "Tl": 0.59, "Ho": 0.03}, "threshold_shift_V": -0.62, "largest_force_left_eV_per_angstrom": 0.119, "dopants": {"Ho": {"effective_coordination_number": 4.52, "oxygen_bond_angstrom": 2.197, "share_of_its_oxygens_on_Si": 0.56, "share_of_its_oxygens_on_Hf": 0.5}, "Tl": {"effective_coordination_number": 4.1, "oxygen_bond_angstrom": 2.719, "share_of_its_oxygens_on_Si": 0.65, "share_of_its_oxygens_on_Hf": 0.53}}, "Si_O_Si_bridges": 40, "oxygens_on_one_Si": 16, "O_O_bonds": 0}, "structure_from_the_learned_potentials": {"cell_angstrom": [10.5, 10.5, 29.0], "elements": "Si O O O O Si Si O O O Si O Si O O Si Si O Si Si O O O O O O O Si O O Si O O O O O O O Si O Si Si O O Si O Si O O O O Si O O O O Si O O O Si O O Si O O Si O O Si Si Si O O O O Hf O O Hf Hf O O O O O Hf O O O O O Hf O O O Hf O O O O O O Hf O O Hf Hf Hf O O O O O Hf O O Hf Hf Hf O O Hf O O Hf O O O O Hf Hf O O Hf O Hf O Hf Hf O Hf Hf O Tl O O O O O Tl Ho Tl Tl Ho O Ho O O Ho", "tags": "1111101001001000110101010100110100111100100110101001001000011110010110111121112112111211121211222122111121221212211111122222212121221122221222221111111111111111", "positions_angstrom": [[1.406, 0.104, 15.622], [7.408, 9.853, 11.846], [3.231, 0.084, 11.745], [9.881, 9.082, 12.318], [1.34, 1.729, 15.504], [1.683, 9.349, 5.819], [9.165, 6.919, 9.48], [3.358, 4.165, 8.415], [4.925, 0.256, 5.576], [8.635, 8.294, 10.18], [9.61, 0.079, 6.003], [5.833, 0.377, 8.043], [6.411, 2.872, 11.731], [0.012, 7.313, 8.695], [5.95, 8.423, 5.247], [5.747, 9.278, 8.313], [8.821, 2.062, 9.824], [5.202, 3.599, 10.893], [7.364, 8.308, 6.091], [7.209, 3.941, 19.27], [2.105, 6.207, 7.662], [4.108, 5.276, 12.746], [8.967, 1.576, 5.825], [2.9, 9.966, 15.784], [4.511, 8.769, 7.368], [5.46, 8.63, 9.755], [7.072, 8.589, 7.675], [4.584, 9.181, 5.774], [9.213, 0.519, 10.327], [1.328, 1.806, 11.509], [1.116, 0.447, 8.124], [8.2, 0.818, 13.894], [8.209, 4.13, 6.515], [3.106, 8.949, 5.096], [0.24, 4.349, 12.299], [5.914, 6.244, 10.983], [7.694, 2.538, 10.86], [6.008, 1.581, 12.574], [8.014, 2.541, 6.747], [8.266, 6.064, 8.416], [8.848, 9.619, 11.138], [0.682, 6.831, 7.291], [0.907, 7.991, 6.212], [0.967, 10.199, 14.024], [6.871, 0.282, 13.12], [1.533, 2.036, 8.109], [0.431, 8.684, 13.547], [8.243, 2.182, 8.319], [1.489, 5.064, 10.074], [2.145, 10.183, 7.131], [6.48, 2.259, 6.34], [2.383, 0.909, 10.686], [10.131, 0.107, 7.561], [10.202, 5.732, 6.635], [1.85, 0.309, 18.32], [7.892, 6.78, 5.922], [8.597, 5.654, 6.866], [3.987, 2.076, 7.149], [8.492, 9.428, 5.684], [9.974, 3.214, 9.965], [5.343, 4.952, 11.828], [3.67, 6.532, 9.748], [9.514, 5.834, 10.641], [5.31, 1.259, 6.781], [0.48, 10.253, 5.125], [3.392, 1.817, 9.747], [3.064, 2.584, 8.347], [1.468, 10.475, 9.637], [4.288, 7.939, 12.004], [2.675, 5.5, 8.982], [4.774, 7.416, 10.606], [0.048, 4.544, 10.714], [5.592, 0.58, 18.111], [3.711, 2.818, 19.853], [1.936, 9.365, 22.09], [2.056, 3.588, 13.952], [7.183, 9.554, 18.652], [3.913, 3.931, 16.492], [8.934, 9.365, 22.089], [0.632, 6.697, 16.455], [1.892, 6.949, 19.74], [3.686, 9.038, 23.903], [1.957, 5.581, 18.218], [3.538, 8.096, 19.659], [8.852, 0.504, 18.305], [1.931, 1.392, 21.889], [2.014, 3.685, 15.91], [0.2, 2.79, 19.906], [3.66, 5.571, 20.254], [5.435, 4.113, 22.089], [7.206, 2.748, 20.391], [8.936, 4.116, 22.092], [5.303, 7.055, 19.656], [8.628, 3.551, 18.543], [3.684, 1.346, 23.843], [0.184, 6.598, 23.854], [3.686, 10.477, 22.372], [0.155, 5.508, 20.236], [7.185, 6.596, 23.848], [1.936, 4.116, 22.087], [0.242, 4.525, 16.415], [5.831, 3.457, 18.531], [3.756, 0.332, 20.176], [5.402, 1.642, 19.822], [0.188, 3.787, 23.902], [9.722, 6.144, 17.971], [5.435, 7.892, 23.479], [0.184, 10.479, 22.373], [0.164, 4.324, 18.506], [7.184, 3.787, 23.904], [0.155, 10.039, 16.461], [0.184, 9.04, 23.902], [8.933, 1.393, 21.892], [0.131, 0.306, 20.244], [3.75, 4.362, 18.514], [7.121, 0.243, 20.272], [6.634, 4.26, 12.663], [8.988, 1.714, 19.859], [9.032, 7.008, 19.715], [8.934, 7.893, 23.48], [8.936, 6.644, 21.895], [3.686, 6.596, 23.851], [5.434, 2.641, 23.478], [5.432, 1.392, 21.892], [0.184, 1.346, 23.845], [1.969, 1.669, 19.746], [7.183, 9.038, 23.903], [10.321, 7.777, 14.8], [5.433, 6.64, 21.895], [0.217, 8.124, 20.028], [8.935, 2.641, 23.478], [1.934, 7.894, 23.483], [8.886, 8.494, 18.263], [7.244, 5.406, 19.984], [0.185, 5.231, 22.38], [5.436, 9.363, 22.087], [3.686, 5.23, 22.378], [7.186, 1.345, 23.85], [0.103, 9.648, 18.491], [7.186, 5.228, 22.377], [1.934, 6.644, 21.898], [1.935, 2.641, 23.475], [7.186, 10.479, 22.376], [3.685, 3.787, 23.903], [5.859, 2.26, 15.978], [1.895, 3.099, 18.072], [1.43, 8.048, 17.772], [5.588, 8.459, 18.08], [5.795, 9.919, 13.953], [1.736, 7.892, 13.052], [7.704, 6.944, 12.934], [2.065, 5.62, 13.089], [4.876, 6.277, 15.714], [8.182, 9.849, 15.724], [3.721, 9.67, 18.039], [5.016, 5.899, 18.094], [3.654, 9.406, 13.361], [2.113, 5.917, 15.337], [7.169, 7.976, 20.006], [0.521, 2.254, 13.293]]}, "structure_after_r2SCAN": {"cell_angstrom": [10.5, 10.5, 29.0], "elements": "Si O O O O Si Si O O O Si O Si O O Si Si O Si Si O O O O O O O Si O O Si O O O O O O O Si O Si Si O O Si O Si O O O O Si O O O O Si O O O Si O O Si O O Si O O Si Si Si O O O O Hf O O Hf Hf O O O O O Hf O O O O O Hf O O O Hf O O O O O O Hf O O Hf Hf Hf O O O O O Hf O O Hf Hf Hf O O Hf O O Hf O O O O Hf Hf O O Hf O Hf O Hf Hf O Hf Hf O Tl O O O O O Tl Ho Tl Tl Ho O Ho O O Ho", "tags": "1111101001001000110101010100110100111100100110101001001000011110010110111121112112111211121211222122111121221212211111122222212121221122221222221111111111111111", "positions_angstrom": [[1.327, 0.218, 15.454], [7.369, 9.903, 11.711], [3.227, 0.104, 11.714], [9.845, 9.126, 12.198], [1.255, 1.841, 15.336], [1.683, 9.349, 5.819], [9.146, 6.954, 9.454], [3.358, 4.165, 8.415], [4.925, 0.256, 5.576], [8.595, 8.337, 10.094], [9.61, 0.079, 6.003], [5.833, 0.377, 8.043], [6.481, 2.926, 11.636], [0.012, 7.313, 8.695], [5.95, 8.423, 5.247], [5.747, 9.278, 8.313], [8.884, 2.112, 9.793], [5.379, 3.652, 10.664], [7.364, 8.308, 6.091], [7.076, 4.141, 19.05], [2.105, 6.207, 7.662], [4.021, 5.202, 12.475], [8.967, 1.576, 5.825], [2.818, 10.085, 15.652], [4.511, 8.769, 7.368], [5.442, 8.661, 9.759], [7.072, 8.589, 7.675], [4.584, 9.181, 5.774], [9.24, 0.56, 10.255], [1.286, 1.825, 11.443], [1.116, 0.447, 8.124], [8.144, 0.892, 13.729], [8.209, 4.13, 6.515], [3.106, 8.949, 5.096], [0.156, 4.377, 12.245], [5.946, 6.297, 10.935], [7.875, 2.629, 10.93], [5.966, 1.618, 12.379], [8.014, 2.541, 6.747], [8.266, 6.064, 8.416], [8.818, 9.67, 11.037], [0.682, 6.831, 7.291], [0.907, 7.991, 6.212], [0.941, 10.28, 13.86], [6.819, 0.338, 12.966], [1.533, 2.036, 8.109], [0.413, 8.764, 13.397], [8.243, 2.182, 8.319], [1.494, 5.121, 10.1], [2.145, 10.183, 7.131], [6.48, 2.259, 6.34], [2.368, 0.927, 10.67], [10.131, 0.107, 7.561], [10.202, 5.732, 6.635], [1.708, 0.506, 18.104], [7.892, 6.78, 5.922], [8.597, 5.654, 6.866], [3.987, 2.076, 7.149], [8.492, 9.428, 5.684], [10.028, 3.286, 9.833], [5.35, 4.956, 11.676], [3.686, 6.535, 9.72], [9.496, 5.886, 10.628], [5.31, 1.259, 6.781], [0.48, 10.253, 5.125], [3.391, 1.841, 9.754], [3.064, 2.584, 8.347], [1.479, 10.468, 9.626], [4.262, 7.921, 11.998], [2.675, 5.5, 8.982], [4.767, 7.432, 10.592], [0.023, 4.592, 10.663], [5.446, 0.771, 17.894], [3.577, 3.027, 19.647], [1.791, 9.591, 21.857], [2.016, 3.667, 13.784], [7.044, 9.751, 18.439], [3.814, 4.082, 16.302], [8.789, 9.591, 21.855], [0.579, 6.821, 16.281], [1.761, 7.153, 19.509], [3.541, 9.265, 23.67], [1.828, 5.774, 17.974], [3.402, 8.308, 19.455], [8.709, 0.694, 18.063], [1.786, 1.618, 21.655], [1.923, 3.818, 15.724], [0.048, 2.987, 19.683], [3.513, 5.784, 20.021], [5.29, 4.34, 21.856], [7.073, 2.966, 20.183], [8.791, 4.343, 21.859], [5.17, 7.264, 19.429], [8.485, 3.749, 18.31], [3.539, 1.572, 23.61], [0.039, 6.824, 23.62], [3.541, 10.704, 22.139], [0.022, 5.711, 19.997], [7.04, 6.823, 23.615], [1.791, 4.343, 21.854], [0.138, 4.678, 16.198], [5.697, 3.656, 18.318], [3.619, 0.544, 19.942], [5.266, 1.854, 19.596], [0.042, 4.013, 23.669], [9.608, 6.341, 17.735], [5.29, 8.119, 23.246], [0.039, 10.706, 22.14], [0.019, 4.503, 18.286], [7.038, 4.013, 23.671], [0.044, 10.17, 16.254], [0.039, 9.267, 23.669], [8.788, 1.619, 21.659], [-0.022, 0.515, 20.013], [3.628, 4.558, 18.308], [6.986, 0.463, 20.04], [6.578, 4.284, 12.621], [8.839, 1.908, 19.62], [8.896, 7.21, 19.487], [8.789, 8.119, 23.246], [8.791, 6.87, 21.661], [3.541, 6.823, 23.618], [5.289, 2.868, 23.245], [5.287, 1.618, 21.659], [0.039, 1.573, 23.612], [1.829, 1.877, 19.517], [7.038, 9.264, 23.67], [10.265, 7.888, 14.643], [5.288, 6.866, 21.662], [0.079, 8.324, 19.815], [8.79, 2.868, 23.245], [1.789, 8.12, 23.249], [8.749, 8.689, 18.063], [7.113, 5.61, 19.75], [0.04, 5.458, 22.146], [5.291, 9.59, 21.853], [3.541, 5.457, 22.144], [7.04, 1.572, 23.616], [-0.028, 9.832, 18.283], [7.04, 5.455, 22.144], [1.788, 6.87, 21.664], [1.79, 2.868, 23.241], [7.041, 10.706, 22.142], [3.54, 4.014, 23.669], [5.772, 2.401, 15.768], [1.767, 3.29, 17.88], [1.322, 8.227, 17.592], [5.449, 8.652, 17.872], [5.737, 9.99, 13.806], [1.703, 7.946, 12.917], [7.774, 6.91, 12.84], [2.033, 5.674, 12.906], [4.754, 6.382, 15.494], [8.126, 9.846, 15.492], [3.595, 9.869, 17.872], [4.893, 6.092, 17.873], [3.633, 9.426, 13.307], [2.05, 6.014, 15.13], [7.031, 8.189, 19.799], [0.451, 2.337, 13.19]]}, "notes_on_the_results": {"known_limit": "Where our DFT code holds a lanthanide's 4f shell in the core, it uses pslibrary's PAW files with an added f projector. That projector was set by agreement with VASP, so a repeat in VASP isn't wholly independent. "}, "run_times": ["melt and quench of 2 cells with the learned potential PET-MAD, 64 runs (160 atoms): 2,707 to 10,926 s each on 4 vCPUs (AMD EPYC, Intel Xeon).", "r²SCAN relaxation in our DFT code, 126 runs (160 atoms): 123 to 1,698 s each on 16 vCPUs (AMD EPYC, Intel Xeon).", "HSE06 single point in our DFT code, 4 runs (160 atoms): 469 to 783 s each on 16 vCPUs (AMD EPYC, Intel Xeon)."]}